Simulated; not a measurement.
{"conductor": "CoSi2 (fluorite)", "space_group": "Fm-3m (225)", "shape": "a free-standing wire along [100]", "atoms_in_the_bare_cut's_repeat": "Co12Si24", "nominal_diameter_nm_at_r²SCAN's_lattice": 1.04, "series": ["The wires of CoSi2 (fluorite) along [100]"], "about": "The ballistic conductance counts the channels that are open along the current, with the atoms at rest. It's the most that this perfect periodic structure could pass, with ideal contacts, and isn't a resistivity: a real line conducts far less once it's longer than a mean free path, and roughness can scatter its surface's states most.", "method": "Plane-wave PAW DFT in VASP, in r²SCAN, PBEsol and RPBE, at 450 eV, with the datasets Si and Co, about 11 Å of vacuum and no dipole correction. The structure is r²SCAN's, and in PBEsol and RPBE it's scaled evenly to that method's own bulk volume, without being relaxed again. The self-consistent run, which gives the work function, has a Gaussian smearing of 0.06 eV, and k-points that span 60 Å or more. In its fixed potential we took the bands and their slopes at 36 k-points in r²SCAN, on a mesh that is 3 times as fine near the Fermi level. Our own script then continued each level linearly across its cell of that mesh, found the chemical potential at 300 K, and averaged the number of open channels over the electrons' energies. The bulk's values are calculated likewise, along the same direction. The nominal diameter and cross-section are those of a cylinder that holds the conductor's atoms at the bulk's mean volume for an atom. The excess energy is at 0 K, over as much of the bulk crystal as its atoms make. 1 fΩ m² is 10⁻¹⁵ Ω m², and one quantum is 77.5 µS.", "structure_found_by": "Of the round cuts of about this diameter through the crystal, we took the one that breaks the fewest bonds for its girth and keeps near the formula, by a count of bonds and not by DFT. It keeps r²SCAN's bulk lattice along its axis, in the shortest repeat. PBEsol relaxed all its atoms, both as cut and from a shaken start with no symmetry. The shaken one ended 0.121 eV lower, and r²SCAN then relaxed that. Longer repeats and other packings weren't searched, so it needn't be the lowest form, and a real wire might reconstruct or break up. r²SCAN's relaxation has 0.1 eV of smearing, and k-points that span 40 Å or more. With those it also tried a start with parallel moments and one with mixed signs. The cell is 0.365 eV lower with moments, so it was relaxed again with them, and the other methods start from those. Each method's final run also started from larger moments, whose state is taken, with no further relaxation, if it's over 3 meV lower. Another magnetic order may be lower still.", "tests": "Our sums gave free electrons' exact conductance within 1% in one, two and three dimensions, but they can miscount at a node or a small gap, usually upwards, unless the mesh there is very fine. Several metals' bulk conductances are within about 1% of those that a second code, our DFT code, gave by another method, and CoSi's and CuAl2's within 3%. A finer mesh moved most tested bulks' by at most about 1%. In six wires, of Cu, Ru, Mo, NiAl, CoSi and NbAs, a cutoff of 600 eV, 5 Å more vacuum or denser k-points in the self-consistent run moved r²SCAN's conductance by at most 1.3%, its excess energy by 0.2% and its work function by 0.09 eV (2%). Two other settings matter more. ", "lab_check": "The conductance hasn't been checked against measurements. The work functions missed our check, on 24 clean faces of ten elements, in films of 1.5 nm or more, against Derry, Kern and Worth's recommended values (as arXiv:1902.07811 quotes them). On average r²SCAN's were 0.28 eV (5.9%) off, PBEsol's 0.20 eV (4.2%) and RPBE's 0.41 eV (8.7%), mostly too low, where our mark was 5%. Their changes between faces were 38 to 43% off, against a mark of 35%, though about 89% had the right sign.", "doubts": ["Some of these results are doubtful; see the notes after them."], "results": {"r²SCAN": {"ballistic_conductance_along": {"[100]": {"in_quanta_of_2e2_over_h": 3.32, "per_area_of_the_cross_section_per_fOhm_m2": 0.304, "the_bulk's_per_fOhm_m2": 0.793, "over_the_bulk's": 0.383, "quanta_with_the_chemical_potential_shifted_by_eV": {"-0.2": 2.83, "-0.1": 3.62, "+0.1": 2.25, "+0.2": 2.56}, "percent_in_the_up_spin": 49, "conductivity_over_the_bulk's_if_all_states_had_one_lifetime": 0.217}}, "density_of_states_at_the_chemical_potential_per_eV_and_atom_of_the_conductor": 0.214, "the_bulk's_density_of_states": 0.32, "work_function_eV": 4.46, "excess_energy_eV_per_atom": 0.623, "excess_energy_per_nominal_surface_J_m2": 2.07, "moments_in_the_atoms'_spheres_muB": {"least": -0.14, "most": 1.51, "sum": 3.68}}, "PBEsol": {"lengths_scaled_by": 0.9999, "ballistic_conductance_along": {"[100]": {"in_quanta_of_2e2_over_h": 4.77, "per_area_of_the_cross_section_per_fOhm_m2": 0.436, "the_bulk's_per_fOhm_m2": 0.806, "over_the_bulk's": 0.542, "quanta_with_the_chemical_potential_shifted_by_eV": {"-0.2": 3.77, "-0.1": 4.06, "+0.1": 4.97, "+0.2": 4.7}, "percent_in_the_up_spin": 46, "conductivity_over_the_bulk's_if_all_states_had_one_lifetime": 0.188}}, "density_of_states_at_the_chemical_potential_per_eV_and_atom_of_the_conductor": 0.528, "the_bulk's_density_of_states": 0.337, "work_function_eV": 4.59, "excess_energy_eV_per_atom": 0.671, "excess_energy_per_nominal_surface_J_m2": 2.23, "moments_in_the_atoms'_spheres_muB": {"least": -0.01, "most": 0.82, "sum": 2.52}}, "RPBE": {"lengths_scaled_by": 1.0134, "ballistic_conductance_along": {"[100]": {"in_quanta_of_2e2_over_h": 4.12, "per_area_of_the_cross_section_per_fOhm_m2": 0.367, "the_bulk's_per_fOhm_m2": 0.787, "over_the_bulk's": 0.466, "quanta_with_the_chemical_potential_shifted_by_eV": {"-0.2": 3.11, "-0.1": 3.56, "+0.1": 3.16, "+0.2": 5.12}, "percent_in_the_up_spin": 49, "conductivity_over_the_bulk's_if_all_states_had_one_lifetime": 0.177}}, "density_of_states_at_the_chemical_potential_per_eV_and_atom_of_the_conductor": 0.446, "the_bulk's_density_of_states": 0.354, "work_function_eV": 4.41, "excess_energy_eV_per_atom": 0.515, "excess_energy_per_nominal_surface_J_m2": 1.67, "moments_in_the_atoms'_spheres_muB": {"least": -0.03, "most": 1.02, "sum": 3.0}}}, "agreement_on_the_conductance_per_area": {"[100]": {"range_across_methods_as_percent_of_their_mean": 36, "it_is": "below the bulk's in every method"}}, "inside_the_wire": {"about": "In r²SCAN. The shares of the conductance along [100] weigh each state by its projections on the atoms' spheres, which favour d orbitals.", "a_bond_joins_atoms_of_the_ideal_cut_within_A": 2.76, "percent_of_the_bulk's_bonds_lost": 21, "mean_change_in_a_bond's_length_percent": -0.4, "widest_distance_across_between_nuclei_A": 10.1, "percent_of_atoms_that_lost_a_bond": 64, "percent_of_the_conductance_on_those": 74}, "structure_in_r²SCAN": {"repeat_A": [[5.3132, 0.0, 0.0]], "currents'_directions": {"[100]": [1.0, 0.0, 0.0]}, "atoms_A": [["Co", 0.329, 5.338, 9.283], ["Si", 1.243, 7.441, 9.262], ["Si", 4.163, 7.206, 9.267], ["Si", 4.163, 5.315, 11.151], ["Si", 1.242, 5.31, 11.387], ["Si", 4.178, 5.331, 7.391], ["Si", 1.224, 5.326, 7.145], ["Si", 1.225, 3.199, 9.263], ["Si", 4.177, 3.445, 9.269], ["Co", 2.658, 6.935, 10.887], ["Co", 2.659, 6.93, 7.639], ["Co", 2.659, 3.689, 10.869], ["Co", 2.646, 3.797, 7.736], ["Co", -0.056, 5.282, 13.129], ["Co", -0.056, 9.182, 9.238], ["Co", -0.059, 5.231, 5.409], ["Co", -0.059, 1.464, 9.159], ["Si", 3.835, 8.965, 11.057], ["Si", 1.434, 9.009, 11.111], ["Si", 1.436, 7.152, 12.961], ["Si", 3.832, 7.098, 12.918], ["Si", 3.822, 8.951, 7.449], ["Si", 1.448, 8.99, 7.399], ["Si", 1.448, 3.44, 12.928], ["Si", 3.821, 3.492, 12.891], ["Si", 1.434, 7.124, 5.544], ["Si", 3.842, 7.071, 5.605], ["Si", 1.432, 1.592, 11.055], ["Si", 3.843, 1.654, 11.002], ["Si", 3.816, 3.458, 5.69], ["Si", 1.418, 3.398, 5.637], ["Si", 1.418, 1.699, 7.328], ["Si", 3.816, 1.753, 7.388], ["Co", -0.055, 8.874, 12.838], ["Co", -0.047, 8.89, 5.682], ["Co", -0.049, 1.728, 12.822]], "their_moments_muB": [0.05, 0.0, 0.0, 0.0, 0.0, 0.0, 0.0, 0.0, 0.0, -0.12, -0.09, -0.09, 0.0, -0.15, -0.13, -0.08, -0.08, 0.0, 0.0, 0.0, 0.0, 0.01, 0.01, 0.01, 0.01, -0.01, -0.01, -0.01, -0.01, 0.0, 0.0, 0.0, 0.0, 1.39, 1.5, 1.49]}, "notes_on_the_results": {"doubts": ["It has moments in r²SCAN, unlike the bulk in these runs. r²SCAN tends to overestimate a metal's moments, so they may be too large or spurious."]}, "run_times": ["r²SCAN relaxation of a bulk crystal, in VASP, 2 runs (3 atoms): 20 to 49 s each on 16 vCPUs (AMD EPYC).", "r²SCAN bands of a bulk crystal, in VASP (3 atoms): 301 s on 32 vCPUs (AMD EPYC).", "PBEsol relaxation of a bulk crystal, in VASP, 2 runs (3 atoms): 12 to 26 s each on 16 vCPUs (AMD EPYC).", "PBEsol bands of a bulk crystal, in VASP (3 atoms): 138 s on 32 vCPUs (AMD EPYC).", "RPBE relaxation of a bulk crystal, in VASP, 2 runs (3 atoms): 9 to 20 s each on 16 vCPUs (AMD EPYC).", "RPBE bands of a bulk crystal, in VASP (3 atoms): 169 s on 32 vCPUs (AMD EPYC).", "PBEsol relaxation of a wire, in VASP, 2 runs (36 atoms): 717 to 1,435 s each on 32 vCPUs (AMD EPYC).", "r²SCAN relaxation of a wire, in VASP, 2 runs (36 atoms): 509 to 1,316 s each on 32 vCPUs (AMD EPYC).", "r²SCAN single point of a wire, in VASP, 3 runs (36 atoms): 671 to 1,272 s each on 32 vCPUs (AMD EPYC).", "r²SCAN relaxation of a wire, in VASP, which ended unfinished (36 atoms): 1,809 s on 32 vCPUs (Intel Xeon).", "r²SCAN bands of a wire, in VASP (36 atoms): 3,267 s on 32 vCPUs (AMD EPYC).", "r²SCAN single point of a bulk crystal, in VASP (3 atoms): 101 s on 16 vCPUs (AMD EPYC).", "PBEsol bands of a wire, in VASP (36 atoms): 2,028 s on 32 vCPUs (AMD EPYC).", "PBEsol single point of a wire, in VASP (36 atoms): 996 s on 32 vCPUs (AMD EPYC).", "PBEsol single point of a bulk crystal, in VASP (3 atoms): 36 s on 16 vCPUs (Intel Xeon).", "RPBE bands of a wire, in VASP (36 atoms): 2,529 s on 32 vCPUs (Intel Xeon).", "RPBE single point of a wire, in VASP (36 atoms): 797 s on 32 vCPUs (AMD EPYC).", "RPBE single point of a bulk crystal, in VASP (3 atoms): 31 s on 16 vCPUs (AMD EPYC)."]}